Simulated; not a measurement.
{"formula": "C4H6N4O4", "space_group": "P-1", "property": "spin–orbit splittings at the band edges", "method": {"name": "r²SCAN with spin–orbit coupling", "program": "dft", "known_error": "In our tests on 11 semiconductors with no atom heavier than tellurium, r²SCAN's split-off energies were typically 5% under the measured ones (in Carrier and Wei, arXiv:cond-mat/0403409), while its gaps are usually too narrow, and its spin splittings have had only one test against measurement (Sakano et al., arXiv:1205.3005)."}, "notes": ["The bands, and so the gap, were made self-consistent with spin–orbit coupling, with no atom moved.", "The crystal has an inversion, which with time reversal keeps every level twofold, so no band's spins are split.", "Coordinates of k are in the reciprocal axes of the conventional cell.", "The remaining notes are on the crystal's structure and ground state.", "In a crystal of molecules, the gap in r²SCAN+rVV10 was typically 35 to 45% narrower than by G₀W₀ in our tests."], "structure": {"cell": {"a": 6.184, "b": 6.67, "c": 9.141, "alpha": 72.89, "beta": 72.64, "gamma": 71.87}, "sites": [["C", "2i", 0.2301, 0.1251, 0.0637], ["C", "2i", 0.2352, 0.013, 0.2136], ["C", "2i", 0.2514, 0.1227, 0.3193], ["C", "2i", 0.2545, 0.4497, 0.1133], ["H", "2i", 0.2182, 0.0531, 0.9756], ["H", "2i", 0.2272, 0.8462, 0.2504], ["H", "2i", 0.2468, 0.4161, 0.9005], ["H", "2i", 0.2504, 0.8747, 0.5097], ["H", "2i", 0.2578, 0.1195, 0.5422], ["H", "2i", 0.2708, 0.4159, 0.341], ["O", "2i", 0.2447, 0.568, 0.4829], ["O", "2i", 0.2615, 0.5919, 0.7097], ["O", "2i", 0.2581, 0.2838, 0.6769], ["O", "2i", 0.2581, 0.6401, 0.0709], ["N", "2i", 0.2397, 0.3344, 0.016], ["N", "2i", 0.2555, 0.4791, 0.6234], ["N", "2i", 0.2546, 0.0326, 0.4679], ["N", "2i", 0.2627, 0.3327, 0.2647]], "relaxed_in": "r²SCAN+rVV10", "starting_structure": "a measured one from the Crystallography Open Database"}, "values": {"r²SCAN_gap_without_the_coupling_eV": 3.34, "r²SCAN_gap_with_the_coupling_eV": 3.34, "valence_top_at": "zone-boundary point k = (0.5, 0.5, 0)", "conduction_bottom_at": "near k = (0.31, 0.23, −0.25)", "valence_spin_splitting_meV": 0, "valence_spin_splitting_coefficient_α_eV_Å": 0, "conduction_spin_splitting_meV": 0, "conduction_spin_splitting_coefficient_α_eV_Å": 0}, "ground_state": {"method": "r²SCAN+rVV10", "program": "dft", "energy_above_hull_meV_per_atom": 304, "magnetic_order": "none"}, "notes_on_the_results": {"notes": ["Without the coupling, neither edge is a threefold level that lies clear of the other bands, so no split-off energy is given.", "The remaining notes are on the crystal's structure and ground state.", "Its volume ends 7% smaller than in the measured structure from which it began. The calculation leaves out thermal and zero-point expansion.", "Another structure of this formula, in space group R-3, made of separate C₂HO₄ and C₂H₅N₄ groups, lies 167 meV per atom below the crystal."]}, "run_times": {"this_property": ["r²SCAN single point, 2 runs (36 atoms): 13 s (32 k-points) and 15 s (120 k-points) on 16 vCPUs (Intel Xeon).", "r²SCAN single point with band energies, 3 runs (36 atoms, 32 k-points): from 7 s (bands at 52 k-points) to 15 s (bands at 45 k-points) on 16 vCPUs, summing to 35 s.", "r²SCAN+SOC single point with band energies (36 atoms, 32 k-points, with a search for the band edges over many further k-points): 12 s on 16 vCPUs (AMD EPYC).", "Together these used 20 vCPU-minutes."]}}